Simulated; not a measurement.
{"formula": "CaTa2O6", "space_group": "Fm-3m", "property": "orbital make-up of the electronic states", "method": {"name": "r²SCAN, with Löwdin's projections of the states", "program": "our DFT code", "known_error": "In our tests on 61 crystals, our DFT code and VASP agreed within 0.05 eV on a centre and 1 point on a share nine times in ten, but another choice of orbitals often changes a share by 10 to 60% of itself, and typically moves a centre by 0.1 eV, or by 0.3 for an early metal's d and 0.7 for a metal's p."}, "notes": ["Our DFT code projects the states on free atoms' orbitals, made orthogonal by Löwdin's method, and our own script averages over energy, so counts and shares are approximate.", "A shell's centre is the mean energy of the middle 80% of its filled states, over all its element's atoms, and its marks are the means around their 10% and 90% points. Its count includes its share of the bonds, so a formally empty shell has one too.", "What a shell has below the lowest energy that is counted, as in the 2s bands of N, O and F, is left out, so its count can be short.", "Energies are from the valence-band top, and states are counted down to −12 eV. A shell may have gaps between its marks, so its centre is a mean and needn't be a level. Weight in a distant band can pull a mark far out, and the centre too.", "The shares of the highest filled and the lowest empty state are means over any states that are degenerate with them. Those within 0.3 eV can differ, since a flatter band nearby can outweigh that state.", "The rest of the states lies in shells that aren't named, such as most elements' outer s, or in no orbital, as between the atoms. Most metals' empty p shells aren't projected on, so their neighbours' counts and shares take in part of that weight.", "The empty d shell of Ca is projected on for the shares, and not for the counts.", "The d shell of Ca is wide enough to take in part of the neighbours' states, so its weight in the filled states can be too high.", "These states are calculated without spin–orbit coupling, which would split Ta 5d.", "The remaining notes are on the crystal's structure and ground state.", "The gap in r²SCAN is typically 20 to 30% too narrow, by our tests.", "With spin–orbit coupling a gap in r²SCAN is usually too narrow, so it needn't be nearer the real one than the gap without."], "values": {"filled_shells": {"Ta 5d": {"electrons_per_atom": 2.3, "centre_eV": -3.99, "lower_mark_eV": -5.6, "upper_mark_eV": -2.2}, "O 2p": {"electrons_per_atom": 5.0, "centre_eV": -2.51, "lower_mark_eV": -5.0, "upper_mark_eV": -0.6}}, "shares_within_0.3_eV_of_the_valence_band_top_percent": {"O 2p": 99, "the rest": 1}, "shares_within_0.3_eV_of_the_conduction_band_bottom_percent": {"Ta 5d": 92, "Ca 3d": 5, "O 2p": 3, "the rest": 1}, "shares_of_the_highest_filled_state_percent": {"O 2p": 100}, "shares_of_the_lowest_empty_state_percent": {"Ta 5d": 93, "Ca 3d": 7, "the rest": 1}}, "structure": {"cell": {"a": 7.864}, "sites": [["Ca", "4a", 0, 0, 0], ["Ta", "8c", 0.25, 0.25, 0.25], ["O", "24d", 0, 0.25, 0.25]], "relaxed_in": "r²SCAN", "starting_structure": "a calculated one from the Materials Project"}, "ground_state": {"method": "r²SCAN", "program": "our DFT code", "energy_above_hull_meV_per_atom": 119, "magnetic_order": "none"}, "notes_on_the_results": {"notes": ["The remaining notes are on the crystal's structure and ground state.", "The crystal lies 119 meV per atom above another structure of this formula, a measured one (COD 9012587) in space group Pnma."]}, "run_times": {"this_property": ["Our DFT code, r²SCAN single point with density of states, 2 runs (9 atoms, 6×6×6 k-mesh, 12×12×12 k-mesh for the density of states): 15 s each on 4 vCPUs (Intel Xeon).", "Of these, the runs added for the analysis of the shells (methods run: r²SCAN) used 60 vCPU-seconds.", "Of these, the runs added for the analysis of the band edges (methods run: r²SCAN) used 60 vCPU-seconds.", "A calculation may also rest on runs that weren't added for it."]}}